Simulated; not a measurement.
{"formula": "Cs3Y2PaSe6", "space_group": "C2/m", "property": "electric field gradients and quadrupole couplings", "method": {"name": "r²SCAN+rVV10", "program": "dft", "known_error": "In our tests on 74 crystals, none a known magnet or with a U, 83 quadrupole couplings lay typically 10% from the measured ones, but small ones can be far off, and in four salts with nearly degenerate d orbitals Fe's Mössbauer splittings were mostly 1.6 to 3 times too large."}, "notes": ["The gradients are for atoms at rest. Vzz is the tensor's principal value of largest size. A coupling is the size of eQVzz/h, for the isotope's tabulated quadrupole moment Q (Stone, IAEA, INDC(NDS)-0833, 2021). A site's number counts its element's sites in the structure's order.", "Spin–orbit coupling is left out, which can move the gradients at and beside Pa. In our tests it moved some heavy elements' by next to nothing, and Bi's in Bi₂Se₃ by over half.", "The gradients are those of the magnetic state, whose order, uneven filling of the orbitals or slight distortion can give a site a gradient or an asymmetry that the structure's symmetry forbids. Where it makes a site's atoms differ, the largest is given. An NQR line leaves out the hyperfine field of that order, which would split it.", "The remaining notes are on the crystal's structure and ground state.", "Few compounds of Pa have been made, so a missing competing phase is likelier than usual.", "A partly filled 5f shell has several states in r²SCAN, and a calculation can end in one that is up to 0.1 eV per atom above the lowest, with another gap and another ranking of the magnetic orders.", "r²SCAN puts the filled 5f levels of protactinium too high and the empty ones too low, which can close a gap.", "r²SCAN+rVV10 can give a metal moments that are too large, or that the real one lacks, and can choose the wrong order."], "caution": "Some of these results are doubtful; see the notes after them.", "structure": {"cell": {"a": 7.313, "b": 12.662, "c": 8.692, "beta": 106.28}, "sites": [["Cs", "2a", 0, 0, 0], ["Cs", "4g", 0, 0.3332, 0], ["Y", "4h", 0, 0.1673, 0.5], ["Pa", "2d", 0, 0.5, 0.5], ["Se", "4i", 0.2277, 0, 0.6887], ["Se", "8j", 0.2307, 0.3328, 0.689]], "relaxed_in": "r²SCAN+rVV10", "starting_structure": "a calculated one from the Alexandria database"}, "values": {"sites": {"Cs1": {"Vzz_1e21_V_per_m2": -14.4, "asymmetry": 0.0, "Vzz_axis": "at 43° to its shortest bond (to Se)", "isotope": "133Cs", "quadrupole_coupling_size_MHz": 1.2, "highest_NQR_line_MHz": 0.256}, "Cs2": {"Vzz_1e21_V_per_m2": -14.4, "asymmetry": 0.0, "Vzz_axis": "at 43° to its shortest bond (to Se)", "isotope": "133Cs", "quadrupole_coupling_size_MHz": 1.19, "highest_NQR_line_MHz": 0.256}, "Y": {"Vzz_1e21_V_per_m2": 1.14, "asymmetry": 0.02}, "Pa": {"Vzz_1e21_V_per_m2": null}, "Se1": {"Vzz_1e21_V_per_m2": -2.05, "asymmetry": 0.49}, "Se2": {"Vzz_1e21_V_per_m2": -2.02, "asymmetry": 0.52}}}, "ground_state": {"method": "r²SCAN+rVV10", "program": "dft", "energy_above_hull_meV_per_atom": 16, "magnetic_order": "antiferromagnetic"}, "notes_on_the_results": {"notes": ["In 10²¹ V/m², Vzz comes out as +7.33 (asymmetry 0.11) at Pa. That isn't given as a value, since the f shell may be partly filled, and this calculation can't be relied on for which of its orbitals are filled.", "At Y, Se1 and Se2, a coarser mesh of k-points may change the gradient by up to a quarter, or by 0.04 × 10²¹ V/m² where it is small.", "The remaining notes are on the crystal's structure and ground state.", "The ground state's moments on protactinium are the spins alone, without the orbital moments that spin–orbit coupling brings. The real moments on protactinium, and their order, may be quite different, or they may vanish."]}, "run_times": {"this_property": ["r²SCAN+rVV10 single point with electric field gradients, 2 runs (24 atoms, spin-polarised): 12 min (147 k-points) and 20 min (252 k-points) on 16 vCPUs (Intel Xeon)."]}}